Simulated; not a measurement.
{"material": "amorphous Ga₀.₆Ba₀.₄O₁.₃ on 4H-SiC", "family": "amorphous insulators on GaN and silicon carbide", "design": {"channel": "4H-SiC", "host": "Ga", "guest": "Ba", "share": 0.4, "nitrogen": 0}, "what": "one periodic stack of amorphous Ga₀.₆Ba₀.₄O₁.₃ and 4H-SiC(0001), with two interfaces", "formula": "Ba17Ga26C120H24O68Si120", "method": "Quenched from the melt with the learned potential PET-MAD, and partly relaxed in r²SCAN with the channel's inner planes held. The barriers use this stack's line-up, HSE06 edges for the channel, and dielectric-dependent PBE0 edges for the vibrating glass. The channel is two mirrored halves, whose backs are capped with hydrogen and face each other across a gap.", "check_against_measurements": {"summary": "Barriers for holes were compared with 18 photoemission values from three groups, mostly of simple oxides on GaN. A change of insulator within one group's values was 0.63 eV off, against 1.03 eV for predicting no change, but among the metal oxides alone it was hardly better than predicting no change. Barriers for electrons failed the same check (1.6 eV off, no better than no change), and oxynitrides, the interface's own dipole and the other properties are unchecked.", "properties": {"barrier for holes": {"bar": "missed, with an error in a change of 0.63 eV, where 0.5 was allowed and predicting no change gives 1.03", "least_change_taken_as_resolved": "0.65 eV"}}, "failed": {"barrier for electrons": "an error in a change of 1.63 eV, against a bar of 0.50 and 1.60 for predicting no change"}}, "known_limit": "Against 12 measured cases on GaN and SiC, ten of this method's conduction edges were within about 0.8 eV, as often high as low. MgO's was about 3 eV too low, and that of an oxide of Al and Ti 1.5 eV too high. So a change in the barrier for electrons between insulators was no better than predicting none.", "caveats": ["By our own rule, a cell is partly crystallised if its cations' strongest Bragg peak is over half a perfect crystal's. Glassy ones have 0.15 to 0.4 of it, and some lie between.", "The hybrid's gaps of these glasses can miss those of real films by about 2 eV either way. Silica's is 9.9 eV against a measured 8.9 (Afanas'ev and Stesmans, 2000), and MgO's barriers on GaN are 2.3 eV for holes and 0.1 for electrons, against a measured 1.2 and 2.8 (Supardan and colleagues, 2019)."], "quench_ps": 13.8, "partly_crystallised": false, "strongest_bragg_peak_of_the_cations": 0.222, "barriers_ev": {"electrons": -0.206, "holes": 2.249}, "r2scan_gap_at_one_k_point_ev": 2.057, "largest_force_left_ev_angstrom": 0.091, "structure_from_learned_potential": {"lattice_angstrom": [[9.228, 5.328, 0.0], [-9.228, 5.328, 0.0], [0.0, 0.0, 48.058]], "sites_fractional": [["Si", 0.9972, 0.4997, 0.5709], ["Si", 0.1618, 0.8327, 0.5695], ["Si", 0.9946, 0.0013, 0.5724], ["Si", 0.1638, 0.3344, 0.5735], ["Si", 0.3288, 0.6676, 0.5704], ["Si", 0.3309, 0.1692, 0.5718], ["Si", 0.4998, 0.4981, 0.571], ["Si", 0.6632, 0.8343, 0.5724], ["Si", 0.4952, 0.0004, 0.5716], ["Si", 0.6586, 0.3298, 0.5705], ["Si", 0.8303, 0.6663, 0.5575], ["Si", 0.8253, 0.1687, 0.5717], ["C", 0.162, 0.6659, 0.5567], ["C", 0.3286, 0.0003, 0.5579], ["C", 0.1632, 0.1666, 0.5586], ["C", 0.3333, 0.5013, 0.5586], ["C", 0.4971, 0.8339, 0.5581], ["C", 0.4963, 0.3327, 0.5569], ["C", 0.6629, 0.6671, 0.5563], ["C", 0.8291, 0.0015, 0.5585], ["C", 0.6605, 0.1664, 0.5569], ["C", 0.829, 0.4966, 0.557], ["C", 0.9976, 0.8356, 0.5561], ["C", 0.9963, 0.3336, 0.5582], ["Si", 0.1666, 0.6663, 0.5178], ["Si", 0.3331, 0.0005, 0.5184], ["Si", 0.1659, 0.1672, 0.519], ["Si", 0.3328, 0.4995, 0.5188], ["Si", 0.4999, 0.8341, 0.5186], ["Si", 0.4983, 0.3323, 0.518], ["Si", 0.664, 0.6669, 0.5167], ["Si", 0.8327, 0.0012, 0.5189], ["Si", 0.6651, 0.1659, 0.5182], ["Si", 0.8327, 0.4973, 0.5169], ["Si", 0.0014, 0.8359, 0.5166], ["Si", 0.9999, 0.3331, 0.5188], ["C", 0.1667, 0.5, 0.5049], ["C", 0.3333, 0.8333, 0.5049], ["C", 0.1667, 1.0, 0.5049], ["C", 0.3333, 0.3333, 0.5049], ["C", 0.5, 0.6667, 0.5049], ["C", 0.5, 0.1667, 0.5049], ["C", 0.6667, 0.5, 0.5049], ["C", 0.8333, 0.8333, 0.5049], ["C", 0.6667, 1.0, 0.5049], ["C", 0.8333, 0.3333, 0.5049], ["C", 0.0, 0.6667, 0.5049], ["C", 0.0, 0.1667, 0.5049], ["Si", 0.1667, 0.5, 0.4654], ["Si", 0.3333, 0.8333, 0.4654], ["Si", 0.1667, 1.0, 0.4654], ["Si", 0.3333, 0.3333, 0.4654], ["Si", 0.5, 0.6667, 0.4654], ["Si", 0.5, 0.1667, 0.4654], ["Si", 0.6667, 0.5, 0.4654], ["Si", 0.8333, 0.8333, 0.4654], ["Si", 0.6667, 1.0, 0.4654], ["Si", 0.8333, 0.3333, 0.4654], ["Si", 0.0, 0.6667, 0.4654], ["Si", 0.0, 0.1667, 0.4654], ["C", 0.1667, 0.6667, 0.4523], ["C", 0.3333, 0.0, 0.4523], ["C", 0.1667, 0.1667, 0.4523], ["C", 0.3333, 0.5, 0.4523], ["C", 0.5, 0.8333, 0.4523], ["C", 0.5, 0.3333, 0.4523], ["C", 0.6667, 0.6667, 0.4523], ["C", 0.8333, 0.0, 0.4523], ["C", 0.6667, 0.1667, 0.4523], ["C", 0.8333, 0.5, 0.4523], ["C", 0.0, 0.8333, 0.4523], ["C", 0.0, 0.3333, 0.4523], ["Si", 0.1667, 0.6667, 0.413], ["Si", 0.3333, 0.0, 0.413], ["Si", 0.1667, 0.1667, 0.413], ["Si", 0.3333, 0.5, 0.413], ["Si", 0.5, 0.8333, 0.413], ["Si", 0.5, 0.3333, 0.413], ["Si", 0.6667, 0.6667, 0.413], ["Si", 0.8333, 0.0, 0.413], ["Si", 0.6667, 0.1667, 0.413], ["Si", 0.8333, 0.5, 0.413], ["Si", 0.0, 0.8333, 0.413], ["Si", 0.0, 0.3333, 0.413], ["C", 1.0, 0.5, 0.4001], ["C", 0.1667, 0.8333, 0.4001], ["C", 0.0, 0.0, 0.4001], ["C", 0.1667, 0.3333, 0.4001], ["C", 0.3333, 0.6667, 0.4001], ["C", 0.3333, 0.1667, 0.4001], ["C", 0.5, 0.5, 0.4001], ["C", 0.6667, 0.8333, 0.4001], ["C", 0.5, 1.0, 0.4001], ["C", 0.6667, 0.3333, 0.4001], ["C", 0.8333, 0.6667, 0.4001], ["C", 0.8333, 0.1667, 0.4001], ["Si", 1.0, 0.5, 0.3607], ["Si", 0.1667, 0.8333, 0.3607], ["Si", 0.0, 0.0, 0.3607], ["Si", 0.1667, 0.3333, 0.3607], ["Si", 0.3333, 0.6667, 0.3607], ["Si", 0.3333, 0.1667, 0.3607], ["Si", 0.5, 0.5, 0.3607], ["Si", 0.6667, 0.8333, 0.3607], ["Si", 0.5, 1.0, 0.3607], ["Si", 0.6667, 0.3333, 0.3607], ["Si", 0.8333, 0.6667, 0.3607], ["Si", 0.8333, 0.1667, 0.3607], ["C", 0.1667, 0.6667, 0.3475], ["C", 0.3333, 0.0, 0.3475], ["C", 0.1667, 0.1667, 0.3475], ["C", 0.3333, 0.5, 0.3475], ["C", 0.5, 0.8333, 0.3475], ["C", 0.5, 0.3333, 0.3475], ["C", 0.6667, 0.6667, 0.3475], ["C", 0.8333, 0.0, 0.3475], ["C", 0.6667, 0.1667, 0.3475], ["C", 0.8333, 0.5, 0.3475], ["C", 0.0, 0.8333, 0.3475], ["C", 0.0, 0.3333, 0.3475], ["H", 0.1667, 0.6667, 0.3253], ["H", 0.3333, 0.0, 0.3253], ["H", 0.1667, 0.1667, 0.3253], ["H", 0.3333, 0.5, 0.3253], ["H", 0.5, 0.8333, 0.3253], ["H", 0.5, 0.3333, 0.3253], ["H", 0.6667, 0.6667, 0.3253], ["H", 0.8333, 0.0, 0.3253], ["H", 0.6667, 0.1667, 0.3253], ["H", 0.8333, 0.5, 0.3253], ["H", 0.0, 0.8333, 0.3253], ["H", 0.0, 0.3333, 0.3253], ["Si", 0.0015, 0.5034, 0.0005], ["Si", 0.1675, 0.8355, 0.9997], ["Si", 0.0023, 0.0031, 0.0001], ["Si", 0.1697, 0.3355, 0.0007], ["Si", 0.3376, 0.6727, 0.0004], ["Si", 0.3362, 0.1702, 0.9987], ["Si", 0.502, 0.5033, 0.0001], ["Si", 0.6701, 0.84, 0.0001], ["Si", 0.5031, 0.0042, 0.0008], ["Si", 0.6695, 0.3349, 0.0009], ["Si", 0.8348, 0.6702, 0.9993], ["Si", 0.8394, 0.1731, 0.0005], ["C", 0.1691, 0.6702, 0.0131], ["C", 0.3346, 0.003, 0.0122], ["C", 0.1698, 0.1688, 0.0126], ["C", 0.336, 0.504, 0.013], ["C", 0.5027, 0.8371, 0.0134], ["C", 0.5013, 0.3355, 0.0131], ["C", 0.6686, 0.6711, 0.0123], ["C", 0.8367, 0.0046, 0.0132], ["C", 0.6705, 0.1694, 0.0136], ["C", 0.8352, 0.5038, 0.0128], ["C", 0.0012, 0.8353, 0.0131], ["C", 0.0036, 0.3376, 0.0135], ["Si", 0.167, 0.6673, 0.0524], ["Si", 0.3334, 0.0007, 0.0521], ["Si", 0.1674, 0.1669, 0.0522], ["Si", 0.3338, 0.5007, 0.0524], ["Si", 0.5004, 0.8337, 0.0526], ["Si", 0.4998, 0.3334, 0.0523], ["Si", 0.6671, 0.6675, 0.0521], ["Si", 0.8339, 0.0007, 0.0524], ["Si", 0.6674, 0.167, 0.0526], ["Si", 0.8337, 0.5009, 0.0523], ["Si", 0.0, 0.8334, 0.0523], ["Si", 0.0004, 0.3339, 0.0526], ["C", 0.1667, 0.5, 0.0654], ["C", 0.3333, 0.8333, 0.0654], ["C", 0.1667, 1.0, 0.0654], ["C", 0.3333, 0.3333, 0.0654], ["C", 0.5, 0.6667, 0.0654], ["C", 0.5, 0.1667, 0.0654], ["C", 0.6667, 0.5, 0.0654], ["C", 0.8333, 0.8333, 0.0654], ["C", 0.6667, 1.0, 0.0654], ["C", 0.8333, 0.3333, 0.0654], ["C", 0.0, 0.6667, 0.0654], ["C", 0.0, 0.1667, 0.0654], ["Si", 0.1667, 0.5, 0.1048], ["Si", 0.3333, 0.8333, 0.1048], ["Si", 0.1667, 1.0, 0.1048], ["Si", 0.3333, 0.3333, 0.1048], ["Si", 0.5, 0.6667, 0.1048], ["Si", 0.5, 0.1667, 0.1048], ["Si", 0.6667, 0.5, 0.1048], ["Si", 0.8333, 0.8333, 0.1048], ["Si", 0.6667, 1.0, 0.1048], ["Si", 0.8333, 0.3333, 0.1048], ["Si", 0.0, 0.6667, 0.1048], ["Si", 0.0, 0.1667, 0.1048], ["C", 0.1667, 0.6667, 0.1179], ["C", 0.3333, 0.0, 0.1179], ["C", 0.1667, 0.1667, 0.1179], ["C", 0.3333, 0.5, 0.1179], ["C", 0.5, 0.8333, 0.1179], ["C", 0.5, 0.3333, 0.1179], ["C", 0.6667, 0.6667, 0.1179], ["C", 0.8333, 0.0, 0.1179], ["C", 0.6667, 0.1667, 0.1179], ["C", 0.8333, 0.5, 0.1179], ["C", 0.0, 0.8333, 0.1179], ["C", 0.0, 0.3333, 0.1179], ["Si", 0.1667, 0.6667, 0.1572], ["Si", 0.3333, 0.0, 0.1572], ["Si", 0.1667, 0.1667, 0.1572], ["Si", 0.3333, 0.5, 0.1572], ["Si", 0.5, 0.8333, 0.1572], ["Si", 0.5, 0.3333, 0.1572], ["Si", 0.6667, 0.6667, 0.1572], ["Si", 0.8333, 0.0, 0.1572], ["Si", 0.6667, 0.1667, 0.1572], ["Si", 0.8333, 0.5, 0.1572], ["Si", 0.0, 0.8333, 0.1572], ["Si", 0.0, 0.3333, 0.1572], ["C", 1.0, 0.5, 0.1702], ["C", 0.1667, 0.8333, 0.1702], ["C", 0.0, 0.0, 0.1702], ["C", 0.1667, 0.3333, 0.1702], ["C", 0.3333, 0.6667, 0.1702], ["C", 0.3333, 0.1667, 0.1702], ["C", 0.5, 0.5, 0.1702], ["C", 0.6667, 0.8333, 0.1702], ["C", 0.5, 1.0, 0.1702], ["C", 0.6667, 0.3333, 0.1702], ["C", 0.8333, 0.6667, 0.1702], ["C", 0.8333, 0.1667, 0.1702], ["Si", 1.0, 0.5, 0.2096], ["Si", 0.1667, 0.8333, 0.2096], ["Si", 0.0, 0.0, 0.2096], ["Si", 0.1667, 0.3333, 0.2096], ["Si", 0.3333, 0.6667, 0.2096], ["Si", 0.3333, 0.1667, 0.2096], ["Si", 0.5, 0.5, 0.2096], ["Si", 0.6667, 0.8333, 0.2096], ["Si", 0.5, 1.0, 0.2096], ["Si", 0.6667, 0.3333, 0.2096], ["Si", 0.8333, 0.6667, 0.2096], ["Si", 0.8333, 0.1667, 0.2096], ["C", 0.1667, 0.6667, 0.2227], ["C", 0.3333, 0.0, 0.2227], ["C", 0.1667, 0.1667, 0.2227], ["C", 0.3333, 0.5, 0.2227], ["C", 0.5, 0.8333, 0.2227], ["C", 0.5, 0.3333, 0.2227], ["C", 0.6667, 0.6667, 0.2227], ["C", 0.8333, 0.0, 0.2227], ["C", 0.6667, 0.1667, 0.2227], ["C", 0.8333, 0.5, 0.2227], ["C", 0.0, 0.8333, 0.2227], ["C", 0.0, 0.3333, 0.2227], ["H", 0.1667, 0.6667, 0.245], ["H", 0.3333, 0.0, 0.245], ["H", 0.1667, 0.1667, 0.245], ["H", 0.3333, 0.5, 0.245], ["H", 0.5, 0.8333, 0.245], ["H", 0.5, 0.3333, 0.245], ["H", 0.6667, 0.6667, 0.245], ["H", 0.8333, 0.0, 0.245], ["H", 0.6667, 0.1667, 0.245], ["H", 0.8333, 0.5, 0.245], ["H", 0.0, 0.8333, 0.245], ["H", 0.0, 0.3333, 0.245], ["O", 0.8689, 0.8649, 0.7612], ["Ga", 0.1624, 0.7997, 0.7922], ["O", 0.6576, 0.8066, 0.6051], ["Ga", 0.4968, 0.3325, 0.6269], ["O", 0.6597, 0.4161, 0.7169], ["Ba", 0.4604, 0.6628, 0.6433], ["O", 0.5698, 0.2982, 0.86], ["O", 0.2663, 0.4812, 0.6919], ["O", 0.5117, 0.0056, 0.9668], ["O", 0.2385, 0.5451, 0.8592], ["O", 0.9921, 0.6263, 0.7851], ["O", 0.5661, 0.2357, 0.6527], ["Ga", 0.6379, 0.1401, 0.6274], ["O", 0.8421, 0.0665, 0.8102], ["O", 0.3458, 0.1829, 0.6058], ["O", 0.7227, 0.3708, 0.8039], ["Ga", 0.3483, 0.0039, 0.8338], ["Ga", 0.6549, 0.0013, 0.6909], ["O", 0.1619, 0.2188, 0.7825], ["O", 0.7826, 0.7703, 0.8202], ["O", 0.16, 0.836, 0.9653], ["Ga", 0.9918, 0.2199, 0.7926], ["O", 0.8662, 0.4296, 0.6785], ["O", 0.2461, 0.9643, 0.769], ["O", 0.602, 0.128, 0.7079], ["Ga", 0.3938, 0.626, 0.7155], ["O", 0.1376, 0.4658, 0.917], ["O", 0.2818, 0.6578, 0.7402], ["Ba", 0.8327, 0.3602, 0.9226], ["O", 0.4192, 0.7091, 0.8985], ["O", 0.3674, 0.1761, 0.8194], ["O", 0.1148, 0.1748, 0.6727], ["O", 0.6558, 0.3318, 0.6046], ["Ga", 0.92, 0.4815, 0.8114], ["Ba", 0.3232, 0.5194, 0.7829], ["Ga", 0.9711, 0.6355, 0.677], ["O", 0.347, 0.1816, 0.964], ["O", 0.1698, 0.3414, 0.9666], ["Ga", 0.293, 0.5106, 0.8944], ["O", 0.5079, 0.7967, 0.6949], ["Ba", 0.9847, 0.2827, 0.646], ["Ga", 0.5254, 0.4054, 0.8831], ["O", 0.1415, 0.8208, 0.6033], ["O", 0.9517, 0.2683, 0.8775], ["O", 0.5153, 0.0297, 0.8153], ["O", 0.9922, 0.5144, 0.6049], ["Ga", 0.6094, 0.6568, 0.8377], ["O", 0.2875, 0.733, 0.804], ["Ga", 0.0409, 0.4186, 0.8543], ["Ga", 0.3703, 0.7452, 0.8624], ["Ga", 0.0025, 0.8394, 0.9492], ["O", 0.0269, 0.7149, 0.712], ["O", 0.6661, 0.332, 0.9669], ["Ga", 0.7871, 0.8961, 0.7913], ["Ga", 0.2913, 0.1479, 0.7829], ["O", 0.0273, 0.3816, 0.815], ["O", 0.3455, 0.3733, 0.8962], ["Ba", 0.1635, 0.0088, 0.6435], ["O", 0.1466, 0.6928, 0.6576], ["O", 0.4967, 0.5514, 0.7356], ["O", 0.005, 0.9996, 0.966], ["O", 0.163, 0.3403, 0.6064], ["Ba", 0.7324, 0.5899, 0.7723], ["O", 0.6974, 0.0632, 0.6552], ["O", 0.9522, 0.5303, 0.849], ["O", 0.5268, 0.5001, 0.6045], ["O", 0.4635, 0.2871, 0.7662], ["O", 0.8402, 0.1753, 0.966], ["Ba", 0.019, 0.4793, 0.7273], ["O", 0.4439, 0.4104, 0.6564], ["Ba", 0.0415, 0.1096, 0.7294], ["Ga", 0.6782, 0.0211, 0.9504], ["O", 0.6676, 0.0496, 0.9142], ["Ba", 0.0818, 0.1707, 0.9213], ["Ba", 0.7029, 0.0903, 0.8583], ["O", 0.5247, 0.7776, 0.8396], ["Ga", 0.1744, 0.5068, 0.9533], ["O", 0.5932, 0.8287, 0.7803], ["Ba", 0.7641, 0.7539, 0.7088], ["Ga", 0.5536, 0.3378, 0.8231], ["Ga", 0.6669, 0.3031, 0.6871], ["Ba", 0.2966, 0.8877, 0.7177], ["O", 0.5227, 0.4933, 0.8157], ["O", 0.5058, 0.4989, 0.9658], ["O", 0.3605, 0.9117, 0.8667], ["Ga", 0.513, 0.3413, 0.9508], ["O", 0.1561, 0.8877, 0.8252], ["O", 0.8062, 0.0055, 0.708], ["O", 0.8868, 0.737, 0.6636], ["O", 0.6354, 0.6032, 0.8726], ["O", 0.8055, 0.1762, 0.6049], ["Ga", 0.2916, 0.3267, 0.6811], ["Ba", 0.6459, 0.6897, 0.9252], ["Ga", 0.4786, 0.3648, 0.7307], ["O", 0.3235, 0.2347, 0.7114], ["O", 0.4921, 0.0053, 0.6053], ["Ba", 0.8161, 0.6873, 0.6175], ["O", 0.6025, 0.4013, 0.9173], ["O", 0.8406, 0.6814, 0.9649], ["Ga", 0.4827, 0.8506, 0.8055], ["O", 0.9877, 0.9746, 0.6052], ["O", 0.933, 0.2633, 0.7602], ["O", 0.0007, 0.8701, 0.9126], ["O", 0.0078, 0.5017, 0.9663], ["Ba", 0.6536, 0.1552, 0.7638], ["Ga", 0.1522, 0.6712, 0.6206], ["Ba", 0.3506, 0.8931, 0.9243], ["O", 0.333, 0.6723, 0.9658], ["O", 0.6724, 0.8566, 0.9658], ["O", 0.3101, 0.6728, 0.6043], ["Ba", 0.9574, 0.7695, 0.8604]]}, "structure_after_r2scan": {"lattice_angstrom": [[9.228, 5.328, 0.0], [-9.228, 5.328, 0.0], [0.0, 0.0, 48.058]], "sites_fractional": [["Si", 0.996, 0.4965, 0.5702], ["Si", 0.1612, 0.8288, 0.5693], ["Si", 0.999, 0.0033, 0.5728], ["Si", 0.1656, 0.3349, 0.5733], ["Si", 0.3294, 0.6666, 0.5703], ["Si", 0.3326, 0.1688, 0.5709], ["Si", 0.5013, 0.4967, 0.5709], ["Si", 0.663, 0.8321, 0.5721], ["Si", 0.4945, 0.9984, 0.5713], ["Si", 0.6605, 0.33, 0.5703], ["Si", 0.8309, 0.6651, 0.5588], ["Si", 0.8248, 0.1651, 0.5714], ["C", 0.1624, 0.6637, 0.5565], ["C", 0.328, 0.9981, 0.5579], ["C", 0.1651, 0.1675, 0.5585], ["C", 0.3345, 0.501, 0.5586], ["C", 0.4974, 0.833, 0.558], ["C", 0.4977, 0.3319, 0.5565], ["C", 0.6637, 0.6659, 0.5563], ["C", 0.8308, 0.9998, 0.5587], ["C", 0.6609, 0.165, 0.5571], ["C", 0.8296, 0.4961, 0.5566], ["C", 0.9981, 0.835, 0.5566], ["C", 0.9961, 0.3307, 0.5582], ["Si", 0.1666, 0.6659, 0.5177], ["Si", 0.3329, 0.9998, 0.5184], ["Si", 0.166, 0.1673, 0.519], ["Si", 0.3333, 0.4995, 0.5188], ["Si", 0.4999, 0.8339, 0.5185], ["Si", 0.4987, 0.3323, 0.5179], ["Si", 0.6645, 0.6667, 0.5168], ["Si", 0.8331, 0.0007, 0.519], ["Si", 0.665, 0.1657, 0.5182], ["Si", 0.8326, 0.4976, 0.5167], ["Si", 0.0011, 0.8356, 0.5169], ["Si", 0.9999, 0.3324, 0.5187], ["C", 0.1667, 0.5, 0.5049], ["C", 0.3333, 0.8333, 0.5049], ["C", 0.1667, 1.0, 0.5049], ["C", 0.3333, 0.3333, 0.5049], ["C", 0.5, 0.6667, 0.5049], ["C", 0.5, 0.1667, 0.5049], ["C", 0.6667, 0.5, 0.5049], ["C", 0.8333, 0.8333, 0.5049], ["C", 0.6667, 1.0, 0.5049], ["C", 0.8333, 0.3333, 0.5049], ["C", 0.0, 0.6667, 0.5049], ["C", 0.0, 0.1667, 0.5049], ["Si", 0.1667, 0.5, 0.4654], ["Si", 0.3333, 0.8333, 0.4654], ["Si", 0.1667, 1.0, 0.4654], ["Si", 0.3333, 0.3333, 0.4654], ["Si", 0.5, 0.6667, 0.4654], ["Si", 0.5, 0.1667, 0.4654], ["Si", 0.6667, 0.5, 0.4654], ["Si", 0.8333, 0.8333, 0.4654], ["Si", 0.6667, 1.0, 0.4654], ["Si", 0.8333, 0.3333, 0.4654], ["Si", 0.0, 0.6667, 0.4654], ["Si", 0.0, 0.1667, 0.4654], ["C", 0.1667, 0.6667, 0.4523], ["C", 0.3333, 0.0, 0.4523], ["C", 0.1667, 0.1667, 0.4523], ["C", 0.3333, 0.5, 0.4523], ["C", 0.5, 0.8333, 0.4523], ["C", 0.5, 0.3333, 0.4523], ["C", 0.6667, 0.6667, 0.4523], ["C", 0.8333, 0.0, 0.4523], ["C", 0.6667, 0.1667, 0.4523], ["C", 0.8333, 0.5, 0.4523], ["C", 0.0, 0.8333, 0.4523], ["C", 0.0, 0.3333, 0.4523], ["Si", 0.1667, 0.6667, 0.413], ["Si", 0.3333, 0.0, 0.413], ["Si", 0.1667, 0.1667, 0.413], ["Si", 0.3333, 0.5, 0.413], ["Si", 0.5, 0.8333, 0.413], ["Si", 0.5, 0.3333, 0.413], ["Si", 0.6667, 0.6667, 0.413], ["Si", 0.8333, 0.0, 0.413], ["Si", 0.6667, 0.1667, 0.413], ["Si", 0.8333, 0.5, 0.413], ["Si", 0.0, 0.8333, 0.413], ["Si", 0.0, 0.3333, 0.413], ["C", 1.0, 0.5, 0.4001], ["C", 0.1667, 0.8333, 0.4001], ["C", 0.0, 0.0, 0.4001], ["C", 0.1667, 0.3333, 0.4001], ["C", 0.3333, 0.6667, 0.4001], ["C", 0.3333, 0.1667, 0.4001], ["C", 0.5, 0.5, 0.4001], ["C", 0.6667, 0.8333, 0.4001], ["C", 0.5, 1.0, 0.4001], ["C", 0.6667, 0.3333, 0.4001], ["C", 0.8333, 0.6667, 0.4001], ["C", 0.8333, 0.1667, 0.4001], ["Si", 1.0, 0.5, 0.3607], ["Si", 0.1667, 0.8333, 0.3607], ["Si", 0.0, 0.0, 0.3607], ["Si", 0.1667, 0.3333, 0.3607], ["Si", 0.3333, 0.6667, 0.3607], ["Si", 0.3333, 0.1667, 0.3607], ["Si", 0.5, 0.5, 0.3607], ["Si", 0.6667, 0.8333, 0.3607], ["Si", 0.5, 1.0, 0.3607], ["Si", 0.6667, 0.3333, 0.3607], ["Si", 0.8333, 0.6667, 0.3607], ["Si", 0.8333, 0.1667, 0.3607], ["C", 0.1667, 0.6667, 0.3475], ["C", 0.3333, 0.0, 0.3475], ["C", 0.1667, 0.1667, 0.3475], ["C", 0.3333, 0.5, 0.3475], ["C", 0.5, 0.8333, 0.3475], ["C", 0.5, 0.3333, 0.3475], ["C", 0.6667, 0.6667, 0.3475], ["C", 0.8333, 0.0, 0.3475], ["C", 0.6667, 0.1667, 0.3475], ["C", 0.8333, 0.5, 0.3475], ["C", 0.0, 0.8333, 0.3475], ["C", 0.0, 0.3333, 0.3475], ["H", 0.1667, 0.6667, 0.3253], ["H", 0.3333, 0.0, 0.3253], ["H", 0.1667, 0.1667, 0.3253], ["H", 0.3333, 0.5, 0.3253], ["H", 0.5, 0.8333, 0.3253], ["H", 0.5, 0.3333, 0.3253], ["H", 0.6667, 0.6667, 0.3253], ["H", 0.8333, 0.0, 0.3253], ["H", 0.6667, 0.1667, 0.3253], ["H", 0.8333, 0.5, 0.3253], ["H", 0.0, 0.8333, 0.3253], ["H", 0.0, 0.3333, 0.3253], ["Si", 0.0018, 0.5009, 0.0003], ["Si", 0.1689, 0.8336, 0.9998], ["Si", 0.002, 0.9998, 0.9999], ["Si", 0.1694, 0.3321, 0.0006], ["Si", 0.3373, 0.6698, 0.0003], ["Si", 0.3364, 0.1679, 0.9986], ["Si", 0.5026, 0.5008, 0.9997], ["Si", 0.6697, 0.8358, 0.0002], ["Si", 0.5039, 0.0019, 0.0004], ["Si", 0.6702, 0.3325, 0.0011], ["Si", 0.8354, 0.6672, 0.9995], ["Si", 0.8388, 0.1701, 0.0005], ["C", 0.1692, 0.668, 0.013], ["C", 0.3357, 0.0012, 0.0121], ["C", 0.1694, 0.166, 0.0125], ["C", 0.3362, 0.5014, 0.0128], ["C", 0.5026, 0.8345, 0.0132], ["C", 0.5019, 0.3336, 0.013], ["C", 0.6688, 0.6681, 0.0124], ["C", 0.8367, 0.0017, 0.013], ["C", 0.6705, 0.167, 0.0136], ["C", 0.8358, 0.5013, 0.0129], ["C", 0.0021, 0.8333, 0.013], ["C", 0.0035, 0.3351, 0.0134], ["Si", 0.1669, 0.6669, 0.0523], ["Si", 0.3336, 0.0004, 0.052], ["Si", 0.1673, 0.1664, 0.0521], ["Si", 0.3339, 0.5003, 0.0522], ["Si", 0.5002, 0.8333, 0.0524], ["Si", 0.4998, 0.3331, 0.0522], ["Si", 0.667, 0.6669, 0.0521], ["Si", 0.8339, 0.0002, 0.0523], ["Si", 0.6673, 0.1665, 0.0526], ["Si", 0.8339, 0.5005, 0.0523], ["Si", 0.0002, 0.8331, 0.0523], ["Si", 0.0003, 0.3335, 0.0525], ["C", 0.1667, 0.5, 0.0654], ["C", 0.3333, 0.8333, 0.0654], ["C", 0.1667, 1.0, 0.0654], ["C", 0.3333, 0.3333, 0.0654], ["C", 0.5, 0.6667, 0.0654], ["C", 0.5, 0.1667, 0.0654], ["C", 0.6667, 0.5, 0.0654], ["C", 0.8333, 0.8333, 0.0654], ["C", 0.6667, 1.0, 0.0654], ["C", 0.8333, 0.3333, 0.0654], ["C", 0.0, 0.6667, 0.0654], ["C", 0.0, 0.1667, 0.0654], ["Si", 0.1667, 0.5, 0.1048], ["Si", 0.3333, 0.8333, 0.1048], ["Si", 0.1667, 1.0, 0.1048], ["Si", 0.3333, 0.3333, 0.1048], ["Si", 0.5, 0.6667, 0.1048], ["Si", 0.5, 0.1667, 0.1048], ["Si", 0.6667, 0.5, 0.1048], ["Si", 0.8333, 0.8333, 0.1048], ["Si", 0.6667, 1.0, 0.1048], ["Si", 0.8333, 0.3333, 0.1048], ["Si", 0.0, 0.6667, 0.1048], ["Si", 0.0, 0.1667, 0.1048], ["C", 0.1667, 0.6667, 0.1179], ["C", 0.3333, 0.0, 0.1179], ["C", 0.1667, 0.1667, 0.1179], ["C", 0.3333, 0.5, 0.1179], ["C", 0.5, 0.8333, 0.1179], ["C", 0.5, 0.3333, 0.1179], ["C", 0.6667, 0.6667, 0.1179], ["C", 0.8333, 0.0, 0.1179], ["C", 0.6667, 0.1667, 0.1179], ["C", 0.8333, 0.5, 0.1179], ["C", 0.0, 0.8333, 0.1179], ["C", 0.0, 0.3333, 0.1179], ["Si", 0.1667, 0.6667, 0.1572], ["Si", 0.3333, 0.0, 0.1572], ["Si", 0.1667, 0.1667, 0.1572], ["Si", 0.3333, 0.5, 0.1572], ["Si", 0.5, 0.8333, 0.1572], ["Si", 0.5, 0.3333, 0.1572], ["Si", 0.6667, 0.6667, 0.1572], ["Si", 0.8333, 0.0, 0.1572], ["Si", 0.6667, 0.1667, 0.1572], ["Si", 0.8333, 0.5, 0.1572], ["Si", 0.0, 0.8333, 0.1572], ["Si", 0.0, 0.3333, 0.1572], ["C", 1.0, 0.5, 0.1702], ["C", 0.1667, 0.8333, 0.1702], ["C", 0.0, 0.0, 0.1702], ["C", 0.1667, 0.3333, 0.1702], ["C", 0.3333, 0.6667, 0.1702], ["C", 0.3333, 0.1667, 0.1702], ["C", 0.5, 0.5, 0.1702], ["C", 0.6667, 0.8333, 0.1702], ["C", 0.5, 1.0, 0.1702], ["C", 0.6667, 0.3333, 0.1702], ["C", 0.8333, 0.6667, 0.1702], ["C", 0.8333, 0.1667, 0.1702], ["Si", 1.0, 0.5, 0.2096], ["Si", 0.1667, 0.8333, 0.2096], ["Si", 0.0, 0.0, 0.2096], ["Si", 0.1667, 0.3333, 0.2096], ["Si", 0.3333, 0.6667, 0.2096], ["Si", 0.3333, 0.1667, 0.2096], ["Si", 0.5, 0.5, 0.2096], ["Si", 0.6667, 0.8333, 0.2096], ["Si", 0.5, 1.0, 0.2096], ["Si", 0.6667, 0.3333, 0.2096], ["Si", 0.8333, 0.6667, 0.2096], ["Si", 0.8333, 0.1667, 0.2096], ["C", 0.1667, 0.6667, 0.2227], ["C", 0.3333, 0.0, 0.2227], ["C", 0.1667, 0.1667, 0.2227], ["C", 0.3333, 0.5, 0.2227], ["C", 0.5, 0.8333, 0.2227], ["C", 0.5, 0.3333, 0.2227], ["C", 0.6667, 0.6667, 0.2227], ["C", 0.8333, 0.0, 0.2227], ["C", 0.6667, 0.1667, 0.2227], ["C", 0.8333, 0.5, 0.2227], ["C", 0.0, 0.8333, 0.2227], ["C", 0.0, 0.3333, 0.2227], ["H", 0.1667, 0.6667, 0.245], ["H", 0.3333, 0.0, 0.245], ["H", 0.1667, 0.1667, 0.245], ["H", 0.3333, 0.5, 0.245], ["H", 0.5, 0.8333, 0.245], ["H", 0.5, 0.3333, 0.245], ["H", 0.6667, 0.6667, 0.245], ["H", 0.8333, 0.0, 0.245], ["H", 0.6667, 0.1667, 0.245], ["H", 0.8333, 0.5, 0.245], ["H", 0.0, 0.8333, 0.245], ["H", 0.0, 0.3333, 0.245], ["O", 0.8811, 0.8331, 0.7612], ["Ga", 0.1743, 0.7674, 0.7931], ["O", 0.6561, 0.8038, 0.6048], ["Ga", 0.5104, 0.3269, 0.6256], ["O", 0.6652, 0.369, 0.7187], ["Ba", 0.4526, 0.63, 0.6413], ["O", 0.5782, 0.276, 0.8612], ["O", 0.258, 0.4318, 0.6934], ["O", 0.5149, 0.0021, 0.9663], ["O", 0.2552, 0.5261, 0.8599], ["O", 0.0031, 0.5948, 0.7869], ["O", 0.5688, 0.2078, 0.6523], ["Ga", 0.6388, 0.1117, 0.6281], ["O", 0.8544, 0.0325, 0.8109], ["O", 0.3514, 0.1835, 0.6049], ["O", 0.7326, 0.3397, 0.805], ["Ga", 0.3635, 0.9739, 0.8338], ["Ga", 0.6523, 0.9592, 0.6902], ["O", 0.1709, 0.1872, 0.7827], ["O", 0.7998, 0.7367, 0.8202], ["O", 0.1643, 0.8336, 0.9653], ["Ga", 0.0011, 0.1883, 0.7932], ["O", 0.8674, 0.3795, 0.6788], ["O", 0.2509, 0.9315, 0.7697], ["O", 0.5931, 0.081, 0.7069], ["Ga", 0.3941, 0.5845, 0.7149], ["O", 0.1467, 0.4644, 0.9167], ["O", 0.286, 0.6217, 0.7393], ["Ba", 0.8322, 0.3441, 0.9239], ["O", 0.4365, 0.6896, 0.8998], ["O", 0.3794, 0.1449, 0.82], ["O", 0.1268, 0.1232, 0.6723], ["O", 0.6628, 0.3354, 0.6042], ["Ga", 0.9298, 0.4486, 0.8128], ["Ba", 0.3357, 0.4903, 0.7823], ["Ga", 0.9541, 0.5856, 0.6767], ["O", 0.3469, 0.1788, 0.964], ["O", 0.1691, 0.3356, 0.9664], ["Ga", 0.3037, 0.493, 0.896], ["O", 0.5122, 0.7518, 0.694], ["Ba", 0.9841, 0.2122, 0.6439], ["Ga", 0.5331, 0.3863, 0.8835], ["O", 0.1373, 0.8083, 0.6032], ["O", 0.9727, 0.241, 0.8783], ["O", 0.5291, 0.0002, 0.8145], ["O", 0.9862, 0.5044, 0.604], ["Ga", 0.624, 0.6297, 0.8373], ["O", 0.3047, 0.7051, 0.8024], ["Ga", 0.059, 0.393, 0.8553], ["Ga", 0.3933, 0.7246, 0.8636], ["Ga", 0.0051, 0.8323, 0.9497], ["O", 0.0183, 0.6645, 0.7118], ["O", 0.668, 0.3283, 0.9672], ["Ga", 0.8023, 0.8633, 0.7919], ["Ga", 0.299, 0.1155, 0.7838], ["O", 0.0377, 0.3493, 0.8161], ["O", 0.3505, 0.3514, 0.896], ["Ba", 0.2239, 0.9995, 0.6417], ["O", 0.134, 0.6764, 0.6569], ["O", 0.4993, 0.5114, 0.735], ["O", 0.0036, 0.992, 0.9657], ["O", 0.1675, 0.3441, 0.6064], ["Ba", 0.75, 0.5572, 0.7717], ["O", 0.6848, 0.0136, 0.6539], ["O", 0.9606, 0.4959, 0.8505], ["O", 0.5303, 0.497, 0.6045], ["O", 0.4717, 0.253, 0.7671], ["O", 0.8394, 0.1702, 0.9659], ["Ba", 0.0264, 0.4319, 0.7246], ["O", 0.4429, 0.3807, 0.6564], ["Ba", 0.0442, 0.0688, 0.7296], ["Ga", 0.6808, 0.0115, 0.9507], ["O", 0.6746, 0.0356, 0.9141], ["Ba", 0.0886, 0.1602, 0.9214], ["Ba", 0.7176, 0.0782, 0.8585], ["O", 0.5431, 0.7533, 0.8401], ["Ga", 0.1744, 0.5001, 0.9534], ["O", 0.606, 0.7865, 0.7816], ["Ba", 0.7555, 0.7145, 0.7093], ["Ga", 0.5634, 0.3095, 0.8238], ["Ga", 0.6679, 0.2619, 0.6872], ["Ba", 0.2853, 0.8446, 0.7182], ["O", 0.5348, 0.4651, 0.8157], ["O", 0.508, 0.4954, 0.9654], ["O", 0.3838, 0.891, 0.8669], ["Ga", 0.5149, 0.3363, 0.9512], ["O", 0.171, 0.854, 0.8264], ["O", 0.8109, 0.9758, 0.7069], ["O", 0.8323, 0.6489, 0.6656], ["O", 0.6483, 0.5814, 0.8727], ["O", 0.8028, 0.1635, 0.605], ["Ga", 0.295, 0.2861, 0.6815], ["Ba", 0.6645, 0.6847, 0.9252], ["Ga", 0.4848, 0.3263, 0.7314], ["O", 0.3305, 0.1971, 0.7119], ["O", 0.4864, 0.9999, 0.6052], ["Ba", 0.8296, 0.7095, 0.619], ["O", 0.6091, 0.3908, 0.918], ["O", 0.8426, 0.6756, 0.9652], ["Ga", 0.4998, 0.821, 0.8058], ["O", 0.003, 0.9871, 0.6061], ["O", 0.9386, 0.2273, 0.7608], ["O", 0.9949, 0.8496, 0.9127], ["O", 0.009, 0.4981, 0.9659], ["Ba", 0.6596, 0.126, 0.7621], ["Ga", 0.1448, 0.6529, 0.62], ["Ba", 0.3551, 0.8696, 0.9251], ["O", 0.3317, 0.6677, 0.9657], ["O", 0.6711, 0.8469, 0.9658], ["O", 0.311, 0.6706, 0.6044], ["Ba", 0.9668, 0.7395, 0.861]]}, "definitions": "The barrier for holes is the channel's valence edge less the insulator's, and that for electrons is the insulator's conduction edge less the channel's. By our own rule, the glass's valence edge passes over one filled level for every 20 anions, which in oxides usually puts it 0.2 to 0.7 eV under the highest, and with nitrogen can put it further. Its conduction edge passes over up to as many empty levels that are spread over fewer than ten atoms.", "run_times": ["r²SCAN and HSE06 on the channel's crystal (8 atoms): 8 s on 16 vCPUs (Intel Xeon).", "melt, quench and vibrations of the glass with PET-MAD, 6 runs (108 atoms): 1,372 to 1,955 s each on 4 vCPUs (AMD EPYC).", "r²SCAN relaxation of the glass in the DFT code, 6 runs (108 atoms): 368 to 705 s each on 16 vCPUs (Intel Xeon).", "levels of the glass in the DFT code, once with HSE06 and twice with dielectric-dependent PBE0, 6 runs (108 atoms): 578 to 1,204 s each on 16 vCPUs (Intel Xeon).", "melt and quench of the insulator on the channel with PET-MAD, 10 runs (279 atoms): 1,288 to 1,830 s each on 16 vCPUs (AMD EPYC).", "r²SCAN relaxation of the stack in the DFT code, 10 runs (375 atoms): 251 to 563 s each on 16 vCPUs (Intel Xeon)."]}